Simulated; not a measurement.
{"series": "Capture at the levels of Ge_Al–O_N in wurtzite AlN", "what_changes": "the charge", "about": "These values are gathered from the members' own records, and the series may have further members that aren't given here. A pair of members is compared in the methods that have both. The methods disagree on it if two put it in opposite orders, each by more than any stated margin, and it's otherwise too close to tell if one is within that margin. Signs are counted likewise. A percentage is null where the mean size is within the margin. Agreement between methods doesn't show that they're right.", "quantities": [{"quantity": "the level above the valence band, in eV", "methods_and_checks": ["DFT, in supercells of 120 to 224 sites, with the screened hybrid HSE06, r²SCAN with 1/ε∞ of exact exchange (DD-r²SCAN), the middle-range hybrid HISS and plain r²SCAN. Each has its own band edges and its own curves, along the line between the two charges' minima. A small v is a vacancy. HSE06's levels passed their lab check, missing 55 measured ones, mostly in Si, Ge and GaN, by 0.13 eV on average (10% of the gap), while HISS's and r²SCAN's failed it. HSE06's differences within a host missed by 0.14 eV, nearly their own mean size, its only three in oxides were about 0.4 eV too shallow, and no gate oxide or silicon nitride was checked."], "members": [{"member": "(+2/+1)", "note": "+1 is never the stable charge. Its own record has further notes.", "HSE06": 3.13, "DD-r²SCAN": 3.56, "HISS": 3.65, "r²SCAN": 2.46}, {"member": "(+1/0)", "note": "+1 is never the stable charge.", "HSE06": 2.99, "DD-r²SCAN": 3.58, "HISS": 3.52, "r²SCAN": 2.47}, {"member": "(0/-1)", "note": "-1 is never the stable charge.", "HSE06": 5.49, "DD-r²SCAN": 6.02, "HISS": 6.08, "r²SCAN": 4.87}], "agreement": {"margin": 0.03, "all methods": {"on_each_member's_sign": {"agree": 3, "disagree": 0}, "on_each_pair's_order": {"disagree": 0}}, "DD-r²SCAN against HSE06": {"on_each_member's_sign": {"agree": 3, "disagree": 0}, "on_each_pair's_order": {"disagree": 0}, "mean_difference": 0.517, "mean_absolute_difference_as_percent_of_the_mean_size": 13.4, "mean_absolute_difference_in_changes_between_members_as_percent_of_their_mean_size": 6.4}, "HISS against HSE06": {"on_each_member's_sign": {"agree": 3, "disagree": 0}, "on_each_pair's_order": {"agree": 3, "disagree": 0}, "mean_difference": 0.547, "mean_absolute_difference_as_percent_of_the_mean_size": 14.1, "mean_absolute_difference_in_changes_between_members_as_percent_of_their_mean_size": 2.8}, "r²SCAN against HSE06": {"on_each_member's_sign": {"agree": 3, "disagree": 0}, "on_each_pair's_order": {"disagree": 0}, "mean_difference": -0.603, "mean_absolute_difference_as_percent_of_the_mean_size": 15.6, "mean_absolute_difference_in_changes_between_members_as_percent_of_their_mean_size": 6.0}}}, {"quantity": "the mean of the two charges' relaxation energies, in eV", "methods_and_checks": ["DFT, in supercells of 120 to 224 sites, with the screened hybrid HSE06, r²SCAN with 1/ε∞ of exact exchange (DD-r²SCAN), the middle-range hybrid HISS and plain r²SCAN. Each has its own band edges and its own curves, along the line between the two charges' minima. A small v is a vacancy. These missed their lab check: 20 in HSE06, mostly in GaN, were too large by 0.17 eV on average (53% of their mean), as an offset and not a factor, though changes within a host were good to 28%."], "members": [{"member": "(+2/+1)", "note": "+1 is never the stable charge. Its own record has further notes.", "HSE06": 1.67, "DD-r²SCAN": 1.84, "HISS": 1.91, "r²SCAN": 1.64}, {"member": "(+1/0)", "note": "+1 is never the stable charge.", "HSE06": 1.21, "DD-r²SCAN": 1.25, "HISS": 1.3, "r²SCAN": 1.17}, {"member": "(0/-1)", "note": "-1 is never the stable charge. HSE06's and r²SCAN's rest on an extended curve.", "HSE06": 1.1, "DD-r²SCAN": 1.23, "r²SCAN": 1.1}]}, {"quantity": "the classical barrier to capturing an electron, in eV, where the level is in the gap and the curves give one under 2.5", "methods_and_checks": ["DFT, in supercells of 120 to 224 sites, with the screened hybrid HSE06, r²SCAN with 1/ε∞ of exact exchange (DD-r²SCAN), the middle-range hybrid HISS and plain r²SCAN. Each has its own band edges and its own curves, along the line between the two charges' minima. A small v is a vacancy. These missed their lab check: half of 16 in HSE06 were 0.12 to 2.3 eV where the measured activation energy is under 0.09, so a high one doesn't show that the real capture is slow."], "members": [{"member": "(+2/+1)", "note": "+1 is never the stable charge. Its own record has further notes. HSE06's and r²SCAN's rest on an extended curve."}, {"member": "(+1/0)", "note": "+1 is never the stable charge."}, {"member": "(0/-1)", "note": "-1 is never the stable charge.", "DD-r²SCAN": 0.07}]}, {"quantity": "the classical barrier to capturing a hole, in eV, where the level is in the gap and the curves give one under 2.5", "methods_and_checks": ["DFT, in supercells of 120 to 224 sites, with the screened hybrid HSE06, r²SCAN with 1/ε∞ of exact exchange (DD-r²SCAN), the middle-range hybrid HISS and plain r²SCAN. Each has its own band edges and its own curves, along the line between the two charges' minima. A small v is a vacancy. These missed their lab check: half of 16 in HSE06 were 0.12 to 2.3 eV where the measured activation energy is under 0.09, so a high one doesn't show that the real capture is slow."], "members": [{"member": "(+2/+1)", "note": "+1 is never the stable charge. Its own record has further notes."}, {"member": "(+1/0)", "note": "+1 is never the stable charge."}, {"member": "(0/-1)", "note": "-1 is never the stable charge. HSE06's is over 2.5."}]}]}